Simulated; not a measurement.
{"formula": "Co4Rh", "space_group": "I4/m", "property": "Bader charges", "method": {"name": "r²SCAN, with Bader's analysis of the density", "program": "our DFT code", "known_error": "In our tests on over 100 crystals, our DFT code's and VASP's mean charges of an element differed by 0.01 e in the median, and by about 0.3 e at most, in perchlorates, where our DFT code's match a calculation with all the electrons."}, "notes": ["A Bader charge is not an oxidation state: in a salt it's usually smaller, and in an alloy it also counts how the atoms share the space.", "Our own script averages the atoms' charges, and gives any maximum of the density on a bond between two like atoms of a non-metal or metalloid to those atoms.", "Electrons between the atoms, as in an electride, count as an atom's unless the density has a maximum there.", "The remaining notes are on the crystal's structure and ground state.", "r²SCAN puts the magnetic metals Cr, Fe and Co too low in energy beside many of their compounds, so one that has been made can seem unstable, most of all where that element is among its competing phases.", "r²SCAN can give a metal moments that are too large, or that the real one lacks, and can choose the wrong order."], "caution": "The crystal's structure or ground state is in some doubt; see the notes after the results.", "values": {"mean_charges_e": {"Co": 0.14, "Rh": -0.56}, "mean_basin_volumes_Å3": {"Co": 10.8, "Rh": 15.1}}, "structure": {"cell": {"a": 5.705, "c": 3.578}, "sites": [["Co", "8h", 0.1953, 0.4019, 0], ["Rh", "2a", 0, 0, 0]], "relaxed_in": "r²SCAN", "starting_structure": "a calculated one from the Alexandria database"}, "ground_state": {"method": "r²SCAN", "program": "our DFT code", "energy_above_hull_meV_per_atom": 25, "magnetic_order": "ferromagnetic"}, "notes_on_the_results": {"notes": ["The remaining notes are on the crystal's structure and ground state.", "The ground state leaves out spin–orbit coupling, which is strong on Rh, and can change or remove the moments, and with them the order and any gap."]}, "run_times": {"this_property": ["Our DFT code, r²SCAN single point with Bader charges (5 atoms, 1,440 k-points, spin-polarised): 55 s on 4 vCPUs (AMD EPYC)."]}}